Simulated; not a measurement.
{"formula": "KY(SeO4)2", "space_group": "C2/m", "property": "effective masses", "method": {"name": "r²SCAN without spin–orbit coupling or phonons, as the bare bands' conductivity masses, averaged over each edge's carriers at 300 K", "program": "The DFT code and BoltzTraP2 26.3.1", "known_error": "We have no test on bands as narrow as its holes', whose masses depend strongly on the functional, and whose real carriers often hop as small polarons, while in our tests the electrons' masses of 12 semiconductors were 8% off HSE06's."}, "notes": ["A carrier's mass is the harmonic mean over directions.", "The distance to the next band is the least at one k-point, among the states within 0.1 eV of the edge.", "Values are capped at 50 mₑ. A heavier mass is only rough, and the interpolation's noise can make it far too light.", "Coordinates of k are in the reciprocal axes of the conventional cell.", "The remaining notes are on the crystal's structure and ground state.", "The gap in r²SCAN is typically 20 to 30% too narrow, by our tests."], "caution": "The crystal's structure or ground state is in some doubt; see the notes after the results.", "structure": {"cell": {"a": 8.899, "b": 5.733, "c": 8.191, "beta": 93.12}, "sites": [["K", "2a", 0, 0, 0], ["Y", "2c", 0, 0, 0.5], ["Se", "4i", 0.3708, 0, 0.7247], ["O", "4i", 0.2439, 0, 0.5705], ["O", "4i", 0.3024, 0, 0.9029], ["O", "8j", 0.0232, 0.2661, 0.2984]], "relaxed_in": "r²SCAN", "starting_structure": "a calculated one from the Alexandria database"}, "values": {"electron_mass_mₑ": 0.66, "electron_masses_by_direction_mₑ": {"along b": 0.55, "at 11° from a": 0.69, "at 11° from the normal to the ab plane": 0.78}, "electron_density_of_states_mass_mₑ": 0.65, "effective_density_of_conduction_states_at_300_K_per_cm3": 1.3e+19, "conduction_bottom_at": "Γ", "distance_to_the_next_conduction_band_eV": 1.14, "hole_mass_mₑ": 5.4, "hole_masses_by_direction_mₑ": {"along b": 3.0, "at 19° from [10−1]": 4.8, "at 14° from [101]": "over 50"}, "hole_density_of_states_mass_mₑ": 9.1, "effective_density_of_valence_states_at_300_K_per_cm3": 6.8e+20, "valence_top_at": "zone-boundary point k = (1, 0, 0)", "distance_to_the_next_valence_band_eV": 0.04}, "ground_state": {"method": "r²SCAN", "program": "dft", "energy_above_hull_meV_per_atom": 16, "magnetic_order": "none"}, "notes_on_the_results": {"notes": ["Holes, whose edge lies at the zone-boundary point k = (1, 0, 0): 3.03 mₑ along b, 4.77 at 19° from [10−1] and 96 at 14° from [101], with a harmonic mean of 5.45. Their density-of-states mass, with all bands and valleys, is 9.06 mₑ. At the edge's own wavevector, the next band lies 0.15 eV lower. Among the states within 0.1 eV of the edge, that vertical distance falls to about 0.04 eV.", "The remaining notes are on the crystal's structure and ground state.", "The crystal lies 16 meV per atom above another structure of this formula, one built by analogy with a form of KNdS₂O₈, in space group P-1."]}, "run_times": {"this_property": ["r²SCAN single point with band energies, 5 runs (12 atoms, 48 k-points): from 8 s (bands at 259 k-points) to 16 s (bands at 303 k-points) on 16 vCPUs, summing to 56 s.", "BoltzTraP2, band interpolation and Boltzmann transport (12 atoms, 6 bands, 608 irreducible k-points): 8 s on 4 vCPUs (Intel Xeon).", "Together these used 15 vCPU-minutes."]}}